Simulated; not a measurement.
{"material": "amorphous Si₀.₆Al₀.₄O₁.₅₄N₀.₁₇ on GaN", "family": "amorphous insulators on GaN and silicon carbide", "design": {"channel": "GaN", "host": "Si", "guest": "Al", "share": 0.4, "nitrogen": 0.1}, "what": "one cell of amorphous Si₀.₆Al₀.₄O₁.₅₄N₀.₁₇", "formula": "Al18N8O69Si27", "method": "Quenched from the melt with the learned potential PET-MAD, which also gave the vibrations, and relaxed with its cell in r²SCAN (our DFT code). The gap with vibrations is from one snapshot, so its difference from the gap at rest is noisy. A gap is at Γ. It passes over one filled level for every 20 anions, and up to as many empty ones that are spread over fewer than ten atoms. The optical permittivity is from r²SCAN in VASP.", "check_against_measurements": {"summary": "Barriers for holes were compared with 18 photoemission values from three groups, mostly of simple oxides on GaN. A change of insulator within one group's values was 0.63 eV off, against 1.03 eV for predicting no change, but among the metal oxides alone it was hardly better than predicting no change. Barriers for electrons failed the same check (1.6 eV off, no better than no change), and oxynitrides, the interface's own dipole and the other properties are unchecked.", "properties": {"barrier for holes": {"bar": "missed, with an error in a change of 0.63 eV, where 0.5 was allowed and predicting no change gives 1.03", "least_change_taken_as_resolved": "0.65 eV"}}, "failed": {"barrier for electrons": "an error in a change of 1.63 eV, against a bar of 0.50 and 1.60 for predicting no change"}}, "known_limit": "Against 12 measured cases on GaN and SiC, ten of this method's conduction edges were within about 0.8 eV, as often high as low. MgO's was about 3 eV too low, and that of an oxide of Al and Ti 1.5 eV too high. So a change in the barrier for electrons between insulators was no better than predicting none.", "caveats": ["By our own rule, a cell is partly crystallised if its cations' strongest Bragg peak is over half a perfect crystal's. Glassy ones have 0.15 to 0.4 of it, and some lie between.", "The hybrid's gaps of these glasses can miss those of real films by about 2 eV either way. Silica's is 9.9 eV against a measured 8.9 (Afanas'ev and Stesmans, 2000), and MgO's barriers on GaN are 2.3 eV for holes and 0.1 for electrons, against a measured 1.2 and 2.8 (Supardan and colleagues, 2019)."], "quench_ps": 13.8, "partly_crystallised": false, "density_g_cm3": 2.459, "optical_permittivity_zz": 2.392, "gap_ev": {"r2scan": 4.943, "hse06": 5.96, "dielectric_dependent_pbe0": 8.367, "dielectric_dependent_pbe0_with_vibrations": 8.096}, "cations": {"Al": {"anions_around": 4.167, "median_bond_angstrom": 1.787}, "Si": {"anions_around": 4.0, "median_bond_angstrom": 1.628}}, "largest_force_left_ev_angstrom": 0.048, "structure_from_learned_potential": {"lattice_angstrom": [[11.895, 0.0, 0.0], [0.0, 11.895, 0.0], [0.0, 0.0, 11.895]], "sites_fractional": [["O", 0.7494, 0.0397, 0.7432], ["O", 0.3798, 0.4541, 0.2557], ["N", 0.7359, 0.3142, 0.0282], ["O", 0.1421, 0.586, 0.1742], ["Si", 0.5706, 0.8689, 0.6637], ["O", 0.1079, 0.9141, 0.1219], ["O", 0.8016, 0.2851, 0.8212], ["Al", 0.6757, 0.6817, 0.7091], ["Al", 0.7112, 0.0529, 0.247], ["Si", 0.0077, 0.9788, 0.8121], ["O", 0.0321, 0.0704, 0.3199], ["O", 0.2344, 0.0079, 0.574], ["O", 0.5468, 0.3599, 0.1537], ["Al", 0.6917, 0.0304, 0.4664], ["O", 0.625, 0.9737, 0.3435], ["Al", 0.1185, 0.6417, 0.0297], ["O", 0.9993, 0.3204, 0.9456], ["O", 0.4794, 0.5748, 0.4647], ["O", 0.3299, 0.8613, 0.1333], ["Al", 0.9304, 0.1025, 0.4126], ["O", 0.6666, 0.1849, 0.2079], ["O", 0.4049, 0.8241, 0.4023], ["O", 0.1597, 0.8004, 0.6216], ["Si", 0.6917, 0.2789, 0.8978], ["O", 0.7142, 0.8324, 0.6764], ["N", 0.3064, 0.6276, 0.6651], ["Al", 0.2877, 0.5554, 0.1906], ["O", 0.8657, 0.6131, 0.2166], ["O", 0.4307, 0.0633, 0.3984], ["O", 0.3879, 0.581, 0.8533], ["Al", 0.2949, 0.218, 0.8126], ["Si", 0.2183, 0.9154, 0.6712], ["O", 0.199, 0.8064, 0.295], ["O", 0.4003, 0.9892, 0.9417], ["Al", 0.3218, 0.492, 0.7529], ["Si", 0.062, 0.8385, 0.0184], ["O", 0.7945, 0.5618, 0.0231], ["N", 0.9846, 0.723, 0.0646], ["Si", 0.2207, 0.9015, 0.1981], ["O", 0.3868, 0.2199, 0.5422], ["Si", 0.4068, 0.9853, 0.8074], ["O", 0.9949, 0.3035, 0.7011], ["O", 0.5722, 0.2796, 0.6692], ["O", 0.7781, 0.5685, 0.4144], ["Si", 0.4349, 0.3307, 0.2235], ["O", 0.705, 0.9459, 0.9362], ["Si", 0.6544, 0.0283, 0.8412], ["O", 0.9713, 0.1066, 0.8257], ["Si", 0.2333, 0.2468, 0.0818], ["O", 0.2428, 0.0161, 0.2651], ["Si", 0.6708, 0.3061, 0.1543], ["Si", 0.4302, 0.6272, 0.974], ["O", 0.608, 0.1723, 0.4881], ["O", 0.4709, 0.2752, 0.3412], ["O", 0.5965, 0.373, 0.8578], ["N", 0.3385, 0.8768, 0.7401], ["Si", 0.5116, 0.3682, 0.7518], ["Si", 0.8567, 0.6821, 0.0934], ["O", 0.243, 0.6747, 0.4572], ["O", 0.6973, 0.6605, 0.848], ["O", 0.5592, 0.5976, 0.0097], ["O", 0.6313, 0.1542, 0.8895], ["O", 0.1675, 0.7648, 0.9692], ["O", 0.7865, 0.2404, 0.6045], ["Si", 0.4654, 0.1836, 0.4411], ["Si", 0.0671, 0.4122, 0.0144], ["O", 0.2031, 0.1808, 0.4073], ["N", 0.7381, 0.752, 0.0584], ["O", 0.1533, 0.186, 0.1743], ["Si", 0.0309, 0.4909, 0.5029], ["O", 0.1816, 0.3755, 0.0782], ["O", 0.7572, 0.4076, 0.213], ["Al", 0.7353, 0.5451, 0.2805], ["Si", 0.6832, 0.6442, 0.978], ["Al", 0.8294, 0.4233, 0.0765], ["N", 0.5468, 0.9609, 0.771], ["O", 0.7315, 0.5768, 0.6298], ["O", 0.6758, 0.3967, 0.5087], ["O", 0.9272, 0.9094, 0.7222], ["O", 0.9686, 0.2058, 0.5045], ["O", 0.0896, 0.5263, 0.949], ["O", 0.3587, 0.6547, 0.277], ["Al", 0.256, 0.1487, 0.5432], ["Si", 0.8078, 0.941, 0.6714], ["O", 0.0322, 0.5096, 0.3694], ["Al", 0.4527, 0.608, 0.5987], ["Si", 0.1948, 0.6744, 0.5844], ["O", 0.6004, 0.581, 0.2536], ["O", 0.1331, 0.9686, 0.765], ["O", 0.5738, 0.9333, 0.5406], ["Si", 0.1303, 0.342, 0.6689], ["O", 0.9945, 0.9158, 0.9317], ["N", 0.5254, 0.7297, 0.6789], ["O", 0.9729, 0.4427, 0.1202], ["O", 0.3549, 0.2588, 0.1433], ["O", 0.7944, 0.0918, 0.3661], ["O", 0.1866, 0.4295, 0.7521], ["O", 0.0783, 0.5986, 0.5742], ["O", 0.5592, 0.8844, 0.0919], ["Al", 0.9394, 0.2451, 0.8366], ["Al", 0.4277, 0.8799, 0.0305], ["Al", 0.494, 0.9352, 0.4068], ["Si", 0.9098, 0.2966, 0.5837], ["O", 0.3823, 0.3424, 0.795], ["O", 0.4764, 0.4827, 0.6843], ["O", 0.427, 0.7595, 0.9333], ["O", 0.1162, 0.3883, 0.5419], ["N", 0.9007, 0.4347, 0.545], ["O", 0.3678, 0.106, 0.7624], ["O", 0.3362, 0.5873, 0.0595], ["Al", 0.0085, 0.546, 0.2331], ["Al", 0.3831, 0.7323, 0.7751], ["O", 0.7624, 0.9627, 0.1481], ["O", 0.2425, 0.2103, 0.9512], ["Al", 0.4767, 0.5688, 0.3235], ["Si", 0.6609, 0.2765, 0.5688], ["Si", 0.1582, 0.1177, 0.2963], ["Si", 0.7698, 0.4989, 0.5272], ["Si", 0.6897, 0.8902, 0.061], ["Si", 0.3017, 0.7489, 0.3615], ["O", 0.8111, 0.983, 0.5425], ["O", 0.2034, 0.2266, 0.6772]]}, "structure_after_r2scan": {"lattice_angstrom": [[11.769, -0.277, -0.045], [-0.277, 11.808, 0.027], [-0.045, 0.027, 11.959]], "sites_fractional": [["O", 0.7595, 0.0448, 0.7398], ["O", 0.3782, 0.4473, 0.2524], ["N", 0.7336, 0.3155, 0.0276], ["O", 0.1435, 0.5832, 0.1743], ["Si", 0.5722, 0.8717, 0.6614], ["O", 0.1165, 0.919, 0.1142], ["O", 0.8059, 0.2886, 0.8228], ["Al", 0.6791, 0.6854, 0.7063], ["Al", 0.7111, 0.0552, 0.2452], ["Si", 0.0151, 0.9804, 0.811], ["O", 0.021, 0.0558, 0.3361], ["O", 0.2336, 0.008, 0.5732], ["O", 0.54, 0.3551, 0.1454], ["Al", 0.6882, 0.0367, 0.463], ["O", 0.6229, 0.9723, 0.3406], ["Al", 0.1272, 0.6426, 0.0313], ["O", 0.0048, 0.314, 0.95], ["O", 0.4757, 0.5723, 0.4654], ["O", 0.3398, 0.8781, 0.1389], ["Al", 0.9204, 0.0894, 0.43], ["O", 0.6568, 0.1812, 0.2031], ["O", 0.4033, 0.8184, 0.4014], ["O", 0.1587, 0.7981, 0.6243], ["Si", 0.6934, 0.2814, 0.8964], ["O", 0.7182, 0.8388, 0.6698], ["N", 0.306, 0.6269, 0.6632], ["Al", 0.286, 0.5446, 0.187], ["O", 0.8673, 0.6127, 0.2152], ["O", 0.427, 0.0596, 0.3968], ["O", 0.3864, 0.585, 0.853], ["Al", 0.2892, 0.2127, 0.8173], ["Si", 0.2208, 0.9155, 0.6714], ["O", 0.1988, 0.7997, 0.2853], ["O", 0.41, 0.9927, 0.9397], ["Al", 0.3219, 0.4914, 0.7537], ["Si", 0.07, 0.8382, 0.0136], ["O", 0.7941, 0.5653, 0.0209], ["N", 0.9928, 0.7209, 0.0631], ["Si", 0.2242, 0.9052, 0.1982], ["O", 0.3839, 0.2211, 0.537], ["Si", 0.4127, 0.9888, 0.8063], ["O", 0.9927, 0.3027, 0.7027], ["O", 0.5641, 0.2781, 0.6704], ["O", 0.7824, 0.5687, 0.4144], ["Si", 0.431, 0.3243, 0.2216], ["O", 0.7165, 0.9503, 0.9336], ["Si", 0.6638, 0.0301, 0.8384], ["O", 0.9801, 0.1073, 0.8282], ["Si", 0.2222, 0.2386, 0.0867], ["O", 0.2344, 0.0162, 0.274], ["Si", 0.6643, 0.3038, 0.1504], ["Si", 0.4302, 0.6311, 0.9736], ["O", 0.6027, 0.1731, 0.4881], ["O", 0.4733, 0.2751, 0.3393], ["O", 0.5999, 0.3743, 0.8549], ["N", 0.3427, 0.8778, 0.7377], ["Si", 0.5087, 0.3674, 0.7529], ["Si", 0.8614, 0.6839, 0.0928], ["O", 0.2345, 0.674, 0.4561], ["O", 0.6999, 0.667, 0.8456], ["O", 0.5596, 0.6006, 0.0074], ["O", 0.6339, 0.1532, 0.8859], ["O", 0.1767, 0.7678, 0.9676], ["O", 0.7778, 0.2387, 0.6084], ["Si", 0.4616, 0.1823, 0.4384], ["Si", 0.0688, 0.4106, 0.0199], ["O", 0.1945, 0.1826, 0.4085], ["N", 0.7464, 0.757, 0.0565], ["O", 0.1365, 0.1778, 0.1781], ["Si", 0.03, 0.4881, 0.5027], ["O", 0.182, 0.3722, 0.0873], ["O", 0.7511, 0.4085, 0.2127], ["Al", 0.7341, 0.5447, 0.2823], ["Si", 0.6862, 0.6492, 0.9751], ["Al", 0.8255, 0.4284, 0.0789], ["N", 0.5526, 0.9637, 0.7678], ["O", 0.7365, 0.5824, 0.6284], ["O", 0.6704, 0.3986, 0.5123], ["O", 0.9342, 0.9157, 0.7144], ["O", 0.9642, 0.2013, 0.5136], ["O", 0.0983, 0.5241, 0.9527], ["O", 0.3543, 0.6463, 0.2785], ["Al", 0.2491, 0.1509, 0.5425], ["Si", 0.8147, 0.9489, 0.666], ["O", 0.0312, 0.5076, 0.3697], ["Al", 0.4512, 0.6075, 0.5977], ["Si", 0.1933, 0.6735, 0.585], ["O", 0.5992, 0.581, 0.2571], ["O", 0.1423, 0.9713, 0.7676], ["O", 0.5752, 0.9369, 0.5386], ["Si", 0.1288, 0.3396, 0.6681], ["O", 0.9985, 0.9091, 0.9255], ["N", 0.5274, 0.7308, 0.6778], ["O", 0.9714, 0.4427, 0.1204], ["O", 0.3455, 0.2451, 0.1496], ["O", 0.7897, 0.1032, 0.3654], ["O", 0.1851, 0.427, 0.7543], ["O", 0.0737, 0.5963, 0.5776], ["O", 0.5681, 0.8864, 0.0885], ["Al", 0.9416, 0.2439, 0.8386], ["Al", 0.4335, 0.885, 0.0308], ["Al", 0.4917, 0.9343, 0.4042], ["Si", 0.9049, 0.2936, 0.5867], ["O", 0.3792, 0.3413, 0.8005], ["O", 0.4745, 0.4833, 0.6867], ["O", 0.4297, 0.764, 0.9344], ["O", 0.1167, 0.3882, 0.5421], ["N", 0.8982, 0.4317, 0.546], ["O", 0.369, 0.1087, 0.7651], ["O", 0.334, 0.5899, 0.0589], ["Al", 0.0087, 0.5463, 0.2344], ["Al", 0.3845, 0.7329, 0.7731], ["O", 0.7715, 0.9703, 0.1488], ["O", 0.2336, 0.2052, 0.9554], ["Al", 0.4736, 0.5657, 0.3252], ["Si", 0.654, 0.2771, 0.5716], ["Si", 0.1449, 0.1115, 0.3025], ["Si", 0.7711, 0.5007, 0.5285], ["Si", 0.7001, 0.8952, 0.0592], ["Si", 0.2972, 0.7423, 0.3571], ["O", 0.8189, 0.9943, 0.5359], ["O", 0.2003, 0.2247, 0.6767]]}, "run_times": ["r²SCAN and HSE06 on the channel's crystal in our DFT code (4 atoms): 11 s on 16 vCPUs (Intel Xeon).", "melt, quench and vibrations of the glass with PET-MAD, 6 runs (122 atoms): 3,260 to 3,949 s each on 4 vCPUs (AMD EPYC).", "r²SCAN relaxation of the glass in our DFT code, 6 runs (122 atoms): 110 to 464 s each on 16 vCPUs (AMD EPYC, Intel Xeon).", "levels of the glass in our DFT code, once with HSE06 and twice with dielectric-dependent PBE0, 6 runs (122 atoms): 209 to 330 s each on 16 vCPUs (AMD EPYC, Intel Xeon).", "melt and quench of the insulator on the channel with PET-MAD, 10 runs (304 atoms): 671 to 2,157 s each on 16 vCPUs (AMD EPYC, Intel Xeon).", "r²SCAN relaxation of the stack in our DFT code, 10 runs (394 atoms): 447 to 1,573 s each on 16 vCPUs (AMD EPYC, Intel Xeon)."]}